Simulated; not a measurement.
{"formula": "C10H18Cu3N4O16P4", "space_group": "P-1", "property": "relaxed structure and formation energy", "method": {"name": "r²SCAN+rVV10", "program": "dft", "known_error": "On molecular and organic crystals with hydrogen in our tests, none with a Hubbard U, it put 14 formation energies 0.1 eV per atom below their measured enthalpies, and made volumes 5% too small, on average. Its competing phases and elements may have used any of our builds. Put on one zero, their energies agreed within 0.13 meV per atom in nine of ten, but about one magnetic run in fifty ended in another state."}, "notes": ["The hull is built from a list of measured and predicted phases of these elements, in the same method. Most of those were relaxed by a learned potential and then loosely by DFT, which in a few left the potential's cell as it was.", "In our tests the cohesive energies of 22 transition metals missed by 0.4 eV per atom on average, and a compound carries its elements' errors in proportion.", "The formation energy leaves out zero-point energy, which matters with so much hydrogen, and in our tests those of compounds rich in N–H bonds lay 0.06 to 0.19 eV per atom below their measured enthalpies.", "An organic compound can lie far above the hull and still keep, since its bonds change only over high barriers.", "The groups are judged by their atoms' distances, and leave out bonds to metals.", "A label such as N1 counts that element's sites, in the structure's order.", "The formation energy is relative to N₂ molecules, H₂ molecules, fcc Cu, graphite, black P (measured enthalpies usually start from red P or else from white P, which lies higher) and O₂ molecules.", "Our list of phases has no other structure of this formula, so none was compared.", "r²SCAN binds monovalent Cu in oxides too weakly against divalent Cu and the metal, by about 0.1 eV for each Cu atom in our test against measurement. So it makes Cu₂O unstable against CuO and Cu, though the real one is stable.", "Without a U, the gap in r²SCAN+rVV10 of a compound with moments on an open d shell can be several times too narrow.", "r²SCAN+rVV10 can choose the wrong magnetic order, or give one to a crystal that really has none."], "caution": "Some of these results are doubtful; see the notes after them.", "values": {"formation_energy_eV_per_atom": -0.844, "energy_above_hull_meV_per_atom": 209, "cohesive_energy_eV_per_atom": 4.67, "band_gap_eV": 1.72, "gap_is_direct": false, "least_direct_gap_eV": 1.81, "density_g_per_cm3": 2.56, "volume_Å3_per_atom": 9.02, "magnetic_order": "ferrimagnetic", "kind_of_order_is_decided_in_this_method": false, "net_moment_μB_per_formula_unit": 1.0, "covalent_groups_of_non_metals_per_formula_unit": {"C5H7N2O7P2": 2, "H2O": 2}, "dimensions_of_bonding": 2, "is_polar": false, "nearest_neighbours_Å": {"H–O": 0.97, "N–H": 1.03, "H–C": 1.07, "N–C": 1.33, "C–O": 1.43, "P–O": 1.52, "Cu–O": 1.92}, "neighbours": {"N1": "1 H at 1.03 Å and 2 C at 1.33 and 1.37 Å (C–N–C 109°)", "N2": "3 C (1 at 1.33, 1 at 1.38 and 1 at 1.45 Å)", "H1 and H5": "1 O at 0.97 Å, facing 1 O at 1.88 to 1.90 Å (O–H···O 158 to 160°)", "H2, H3, H7, H8 and H9": "1 C at 1.07 to 1.09 Å", "H4": "1 N at 1.03 Å, facing 1 O at 1.76 Å (N–H···O 165°)", "H6": "1 O at 0.99 Å, facing 1 O at 1.72 Å (O–H···O 170°)", "Cu1": "6 O (2 at 1.95, 2 at 1.96 and 2 at 2.56 Å)", "Cu2": "5 O (4 at 1.92 to 1.98 and 1 at 2.54 Å)", "C1 and C2": "1 H at 1.07 to 1.08 Å, 1 C at 1.36 Å and 1 N at 1.37 to 1.38 Å (C–C–N 107°)", "C3": "1 H at 1.08 Å and 2 N at 1.33 Å (N–C–N 108°)", "C4": "2 H at 1.09 Å (110° apart), 1 N at 1.45 Å and 1 C at 1.53 Å (N–C–C 114°)", "C5": "1 O at 1.43 Å, 1 C at 1.53 Å (O–C–C 113°) and 2 P at 1.84 and 1.85 Å", "P1 and P2": "3 O at 1.52 to 1.54 Å and 1 C at 1.84 to 1.85 Å", "O1": "2 H at 0.97 Å (108° apart) and 1 Cu at 2.56 Å", "O2, O3, O4, O5, O7 and O8": "1 P at 1.52 to 1.54 Å and 1 Cu at 1.92 to 1.98 Å (P–O–Cu 118 to 137°)", "O6": "1 H at 0.99 Å, 1 C at 1.43 Å and 1 Cu at 2.54 Å (C–O–Cu 92°)"}, "lowest_mixture_of_other_formulas": [{"formula": "NH4H2PO4", "space_group": "Fdd2", "share_of_atoms": 0.635, "formation_energy_eV_per_atom": -1.296, "structure_is_from": "the Materials Project"}, {"formula": "C", "share_of_atoms": 0.172}, {"formula": "Cu2P2O7", "space_group": "C2/c", "share_of_atoms": 0.109, "formation_energy_eV_per_atom": -1.849, "structure_is_from": "the Materials Project"}, {"formula": "C3H3O3N3", "space_group": "C2/c", "share_of_atoms": 0.04, "formation_energy_eV_per_atom": -0.711, "structure_is_from": "the Materials Project"}, {"formula": "Cu", "share_of_atoms": 0.035}, {"formula": "N2", "space_group": "P4_2/mnm", "share_of_atoms": 0.01, "formation_energy_eV_per_atom": -0.047, "structure_is_from": "the Materials Project"}], "energy_above_that_mixture_meV_per_atom": 209}, "structure": {"cell": {"a": 7.274, "b": 8.136, "c": 9.509, "alpha": 105.23, "beta": 107.3, "gamma": 100.9}, "sites": [["N", "2i", 0.143, 0.4171, 0.9035], ["N", "2i", 0.2704, 0.6326, 0.8377], ["H", "2i", -0.0199, 0.0033, 0.6933], ["H", "2i", 0.0438, 0.5655, 0.6126], ["H", "2i", 0.1119, 0.724, 0.3116], ["H", "2i", 0.1266, 0.3387, 0.971], ["H", "2i", 0.2138, 0.0575, 0.7314], ["H", "2i", 0.3081, 0.5825, 0.5223], ["H", "2i", 0.3108, 0.8918, 0.8476], ["H", "2i", 0.4085, 0.6232, 0.0679], ["H", "2i", 0.4755, 0.1539, 0.0379], ["Cu", "1a", 0, 0, 0], ["Cu", "2i", 0.4188, 0.2455, 0.5675], ["C", "2i", 0.0192, 0.3891, 0.7537], ["C", "2i", 0.0981, 0.5267, 0.7129], ["C", "2i", 0.2932, 0.5649, 0.9527], ["C", "2i", 0.4006, 0.7989, 0.8493], ["C", "2i", 0.4841, 0.7833, 0.718], ["P", "2i", 0.3357, 0.3491, 0.2735], ["P", "2i", 0.3786, 0.9907, 0.2633], ["O", "2i", 0.1111, 0.032, 0.7751], ["O", "2i", 0.1539, 0.2487, 0.1225], ["O", "2i", 0.2137, 0.9098, 0.1015], ["O", "2i", 0.2933, 0.3667, 0.4254], ["O", "2i", 0.2953, 0.0212, 0.3959], ["O", "2i", 0.3286, 0.7122, 0.5655], ["O", "2i", 0.4345, 0.5296, 0.2682], ["O", "2i", 0.4723, 0.1198, 0.7179]], "relaxed_in": "r²SCAN+rVV10", "before_relaxation": {"source": "a measured one from the Crystallography Open Database", "space_group": "P-1", "cell": {"a": 7.417, "b": 8.15, "c": 9.523, "alpha": 104.75, "beta": 107.66, "gamma": 101.48}, "sites": [["N", "2i", 0.1433, 0.4195, 0.9031], ["N", "2i", 0.2734, 0.6324, 0.8368], ["H", "2i", 0.009, 0.001, 0.685], ["H", "2i", 0.0476, 0.5475, 0.619], ["H", "2i", 0.0935, 0.7005, 0.3072], ["H", "2i", 0.125, 0.3518, 0.9568], ["H", "2i", 0.198, 0.054, 0.732], ["H", "2i", 0.2685, 0.6121, 0.5511], ["H", "2i", 0.3327, 0.8856, 0.846], ["H", "2i", 0.3953, 0.6119, 0.0497], ["H", "2i", 0.4853, 0.1565, 0.0513], ["Cu", "1a", 0, 0, 0], ["Cu", "2i", 0.4226, 0.244, 0.5676], ["C", "2i", 0.0218, 0.3932, 0.7542], ["C", "2i", 0.1002, 0.5281, 0.7131], ["C", "2i", 0.2932, 0.5648, 0.9517], ["C", "2i", 0.405, 0.7988, 0.8483], ["C", "2i", 0.489, 0.7833, 0.7191], ["P", "2i", 0.3354, 0.3484, 0.2724], ["P", "2i", 0.3759, 0.9898, 0.2628], ["O", "2i", 0.1091, 0.0271, 0.7725], ["O", "2i", 0.1562, 0.2484, 0.1213], ["O", "2i", 0.211, 0.9112, 0.1019], ["O", "2i", 0.294, 0.3636, 0.4229], ["O", "2i", 0.2982, 0.0201, 0.3959], ["O", "2i", 0.3356, 0.7118, 0.5644], ["O", "2i", 0.4352, 0.5288, 0.2688], ["O", "2i", 0.4783, 0.1193, 0.7195]]}}, "measured": ["Measured at an unlisted temperature: a = 7.417 Å, b = 8.150 Å, c = 9.523 Å, α = 104.75°, β = 107.66° and γ = 101.48° (Li et al., Acta Crystallographica E, 2010; COD 2228403). The relaxed volume is 2.0% smaller. In the measured cell, the relaxed fractional coordinates put every atom but H within 0.06 Å of its measured place, and every H within 0.52 Å. A measured place of H is often rough, above all where it was found with X-rays, which hardly see H and put it too near the atom that it is bonded to."], "notes_on_the_results": {"notes": ["DFT reaches this structure both by itself and after a learned potential has taken the relaxation's first steps. No distortion of lower symmetry was looked for, except any that an order of spins or orbitals brings, so the crystal may be unstable against one.", "Through its 6 O, Cu1 shares corners with 4 P. Through its 5 O, Cu2 shares corners with 4 P. Through its 3 O, each P shares corners with 3 Cu. That count leaves out N and C.", "The strongest bonds, judged by their lengths, form layers and separate H₂O groups, and the shortest contact between those is H–O at 1.76 Å. That joins two of one kind of part, and not parts of different kinds. Between atoms other than H it is Cu–O at 2.56 Å.", "The magnetic order is undecided, since the lowest states are too close to rank with confidence.", "The band gap runs from the top of the valence bands at the zone-boundary point k = (0, 0.5, 0) in the majority spin to the bottom of the conduction bands at the zone-boundary point k = (0.5, −0.5, 0) in the other. The least direct gap within one spin lies at a point near k = (−0.45, 0.43, 0.3). Here k is in the reciprocal axes of the conventional cell."]}, "run_times": {"relaxation_and_ground_state": ["The learned potential PET-MAD, first guess at the structure, which DFT may not use (55 atoms): 43 s on 4 vCPUs (AMD EPYC).", "r²SCAN+rVV10 single point, 26 runs: from 13 s (55 atoms, 36 k-points, light settings) to 76 s (110 atoms, 18 k-points, spin-polarised, light settings) on 16 vCPUs, summing to 12 min.", "r²SCAN+rVV10 relaxation, 6 runs (spin-polarised): from 26 s (55 atoms, 12 k-points, 9 steps) to 2.2 min (110 atoms, 48 k-points, 6 steps) on 16 vCPUs (AMD EPYC), summing to 7.8 min.", "r²SCAN+rVV10 single point with band energies, 3 runs (55 atoms, 96 k-points, spin-polarised): from 56 s (bands at 15 k-points) to 86 s (bands at 94 k-points) on 16 vCPUs (AMD EPYC), summing to 3.5 min.", "Together these used 6.3 vCPU-hours."]}}